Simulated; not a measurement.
{"formula": "Ca5MnS6", "space_group": "C2/m", "property": "band gap and magnetic moments under pressure", "method": {"name": "r²SCAN, from cells of slightly less and more volume with the shape and atoms relaxed, at 0 K", "program": "dft", "known_error": "In our tests of r²SCAN on nine mostly stiff crystals without moments, the gap's dE/d ln V was on average 1.0 eV from the measured one and its dE/dP 7 meV per GPa, though a soft crystal's error per GPa can be many times that, and those tests say nothing of a magnet's slopes."}, "notes": ["The remaining notes are on the crystal's structure and ground state.", "r²SCAN can choose the wrong magnetic order, or give one to a crystal that really has none."], "caution": "The crystal's structure or ground state is in some doubt; see the notes after the results.", "values": {"gap_slope_with_pressure_meV_per_GPa": -55.3, "gap_slope_with_log_volume_eV": 3.56, "least_direct_gap_slope_with_log_volume_eV": 3.63, "log_moment_slope_with_log_volume": 0.02, "hydrostatic_bulk_modulus_GPa": 64.3}, "structure": {"cell": {"a": 6.878, "b": 11.918, "c": 6.876, "beta": 109.46}, "sites": [["Ca", "2a", 0, 0, 0], ["Ca", "4g", 0, 0.333, 0], ["Ca", "4h", 0, 0.1665, 0.5], ["Mn", "2d", 0, 0.5, 0.5], ["S", "4i", 0.2593, 0, 0.7417], ["S", "8j", 0.2425, 0.3387, 0.7438]], "relaxed_in": "r²SCAN", "starting_structure": "a calculated one from the Alexandria database"}, "ground_state": {"method": "r²SCAN", "program": "dft", "energy_above_hull_meV_per_atom": 38, "band_gap_eV": 2.43, "magnetic_order": "antiferromagnetic"}, "notes_on_the_results": {"notes": ["With 2% less and more volume (steps of 0.02 in ln V), and the shape and atoms relaxed, in the same magnetic order, the pressure changes by +1.34 and −1.23 GPa, which is a bulk modulus of 64.3 GPa. Each 1% of volume changes a by 0.33%, b by 0.34% and c by 0.33%, and the angles too.", "The r²SCAN gap changes by −73 meV when squeezed and by +69 meV when stretched, so dE/d ln V is 3.56 eV and dE/dP is −55.3 meV per GPa.", "The least direct gap changes by −75 meV when squeezed and by +71 meV when stretched, so its dE/d ln V is 3.63 eV and its dE/dP is −56.5 meV per GPa.", "The integral of the spin density's size, which is 0.42 μB per atom, changes by −0.04% when squeezed and by +0.03% when stretched, so d ln m/d ln V is 0.02.", "The remaining notes are on the crystal's structure and ground state.", "Without a U, the gap in r²SCAN of a compound with moments on an open d shell can be several times too narrow."]}, "run_times": {"this_property": ["r²SCAN relaxation in a fixed cell, 7 runs (24 atoms, 80 k-points, spin-polarised): from 28 s (1 step) to 1.9 min (3 steps) on 16 vCPUs (AMD EPYC), summing to 5.7 min.", "r²SCAN single point with band energies, 3 runs (24 atoms, 80 k-points, bands at 42 k-points, spin-polarised): 38 to 41 s each on 16 vCPUs (AMD EPYC), summing to 2.0 min.", "Together these used 2.0 vCPU-hours."]}}